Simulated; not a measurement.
{"molecule": "In(acac)3", "what": "The cross section and rate for the ionisation of tris(acetylacetonato)indium by electrons, with its polarisability, in the gas", "formula": "C15H21InO6", "ligands": {"acac": "acetylacetonato"}, "about": "Each species is calculated as one molecule in vacuum, in its lowest form found. Molecules are chosen to fill series, and some have never been made.", "series": ["The ions of M(acac)3, in the gas", "The ions of InX3, in the gas", "The ions of InMe₃₋ₙ(acac)ₙ, in the gas", "The ions of In(acac)ₙ, in the gas"], "method": {"structure": "The lowest form found of the neutral, a singlet, from starts that the learned potential OrbMol-v2 proposed. It was relaxed in ωB97X-D3(BJ), in PySCF.", "cross_section": "The binary-encounter-Bethe (BEB) model of Kim and Rudd (Phys. Rev. A 50, 3954), a formula with no fitted constant, on the binding and kinetic energies of Hartree–Fock orbitals from PySCF 2.15.1. Those are in def2-TZVP. The level with the largest share (99%) of the orbital that ωB97X-D3(BJ)'s ion lacks is moved to ωB97M-V's vertical ionisation energy, as is any that lies above that, and the others keep Hartree–Fock's energies, which are often too deep. The rates depend strongly on those levels, so they're rougher than the peak. It's the total over all the ions that a collision gives, but leaves out excitation followed by autoionisation. Orbitals of like energies are listed together. Atoms beyond Ne have that basis uncontracted, and SBKJC core potentials, after Huo and Kim (Chem. Phys. Lett. 319, 576). Ionisation from those cores is left out.", "on_G₀W₀'s_levels": "The same sum, on ωB97X-D3(BJ)'s orbitals in that basis, with their binding energies from PySCF's G₀W₀ (density-fitted, by analytic continuation), and with no level moved. Each estimates a band of the photoelectron spectrum, without spin–orbit coupling, though beyond about 20 eV a real band often breaks up into satellites. Levels that DFT puts deeper than 40 eV only keep DFT's energies, and are marked so. A level's make-up is Löwdin's, in the free atoms' orbitals.", "dipole_and_polarisability": "ωB97M-V without its VV10 term, in PySCF, with all electrons in x2c-TZVPPall and diffuse functions. The polarisability is the electronic part alone, from the dipole in small static fields."}, "checks_against_measurements": ["On 13 measured peak cross sections of main-group molecules (etchants, CO2 and halides of Si, Ga, Ge and Sn), BEB on Hartree–Fock's levels is off by a mean of 1.54 Å² (20.6%), and it misses the limits that were set beforehand (20% in values, 50% in their differences, and 85% of those with the right sign). Its mean signed error is -9.8%, and its largest is 3.71 Å². Its differences between related molecules are 38% off, and 10 of the 11 that are clearly not zero have the right sign. On those 13, BEB on G₀W₀'s levels is off by 22.7%, and misses the limits too. On 7 more (alcohols, oxides of nitrogen and C2H2), which are too few to judge, the two are off by 12.5% and 20.6%, or 16.1% and 19.5% with a rough value for SiMe4.", "The rates, and the cross sections away from the peak, aren't checked.", "On 240 measured photoelectron bands up to 20 eV, of 50 small closed-shell molecules with no metal (matched in order), G₀W₀ is off by a mean of 0.24 eV (1.6%) and at most 1.0 eV, which passes the limit of 3% that was set beforehand. On 58 measured first bands of closed shells, many with heavy atoms, G₀W₀ is off by a mean of 0.15 eV (1.3%) and at most 0.5 eV, which passes the limit of 3% that was set beforehand. Radicals' aren't checked.", "On 16 measured polarisabilities (of hydrides, halides, three metallocenes and OsO4), ωB97M-V is off by a mean of 0.31 Å³ (3.6%), which passes the limit of 6% that was set beforehand, as do its trends. It had no case like this one, so this counts as unchecked."], "vertical_ionisation_energy_eV": {"ωB97M-V": 8.23, "PBE0-D3(BJ)": 7.78, "r²SCAN-D4": 7.48, "B2GP-PLYP-D3(BJ)": 8.3}, "Hartree–Fock_orbitals_[binding_eV,kinetic_eV,electrons]": [[8.9, 37.8, 6, "moved to the ionisation energy"], [11.0, 63.8, 4], [11.4, 58.8, 2], [12.5, 56.7, 4], [13.0, 54.4, 2], [13.5, 48.9, 6], [14.0, 41.0, 6], [14.6, 34.9, 6], [14.9, 43.7, 4], [15.1, 29.3, 6], [15.5, 39.5, 2], [15.9, 30.8, 6], [16.1, 45.4, 6], [16.4, 32.7, 6], [17.5, 48.0, 4], [17.8, 37.8, 2], [17.9, 43.8, 4], [18.6, 47.9, 2], [19.5, 53.5, 4], [20.7, 48.2, 2], [21.7, 47.4, 6], [25.8, 38.6, 6], [26.8, 73.5, 4], [27.0, 121.1, 6], [27.4, 40.0, 2], [27.9, 76.6, 4], [28.7, 44.4, 2], [28.7, 49.7, 4], [37.2, 70.0, 12], [96.5, 89.5, 6], [143.6, 59.5, 2], [306.4, 435.9, 30], [558.7, 794.4, 12]], "BEB_cross_section_Å²": {"10 eV": 1.02, "12 eV": 2.3, "15 eV": 5.09, "20 eV": 13.5, "30 eV": 27.6, "50 eV": 40.9, "70 eV": 44.8, "100 eV": 44.8, "200 eV": 37.1, "500 eV": 22.5, "1000 eV": 13.9}, "its_peak": {"eV": 84, "Å²": 45.2}, "BEB_rate_coefficient_for_Maxwellian_electrons_m³_per_s": {"kT = 2 eV": {"value": 1.3e-15, "with_the_methods'_highest_and_lowest_ionisation_energies": [1.3e-15, 2e-15]}, "kT = 3 eV": {"value": 8.7e-15, "with_the_methods'_highest_and_lowest_ionisation_energies": [8.5e-15, 1.1e-14]}, "kT = 5 eV": {"value": 5.3e-14, "with_the_methods'_highest_and_lowest_ionisation_energies": [5.2e-14, 6e-14]}, "kT = 10 eV": {"value": 2.8e-13, "with_the_methods'_highest_and_lowest_ionisation_energies": [2.8e-13, 3e-13]}}, "on_G₀W₀'s_levels": {"G₀W₀_levels_[binding_eV,kinetic_eV,electrons,make-up]": [[8.5, 43.1, 6, "61% C 2p, 35% O 2p"], [9.4, 67.4, 4, "69% O 2p, 25% C 2p"], [9.8, 61.8, 2, "66% O 2p, 28% C 2p"], [10.7, 59.2, 4, "70% O 2p"], [11.3, 57.5, 2, "64% O 2p"], [12.1, 49.7, 6, "58% O 2p, 29% C 2p"], [12.7, 41.0, 6, "43% C 2p, 34% O 2p"], [13.4, 37.6, 6, "57% C 2p, 29% H 1s"], [13.5, 45.8, 4, "45% C 2p, 27% O 2p"], [14.1, 30.3, 6, "56% C 2p, 36% H 1s"], [14.2, 39.4, 2, "52% C 2p, 22% H 1s"], [14.3, 48.7, 4, "47% C 2p, 38% O 2p"], [14.5, 43.4, 2, "53% C 2p, 30% O 2p"], [14.9, 31.3, 12, "60% C 2p"], [15.6, 51.1, 4, "46% C 2p, 26% O 2p"], [15.9, 38.6, 6, "52% C 2p, 21% O 2p"], [16.5, 48.0, 2, "43% O 2p, 39% C 2p"], [17.2, 53.6, 4, "40% O 2p, 22% C 2p"], [18.3, 47.3, 2, "49% O 2p"], [19.0, 47.6, 6, "42% C 2p, 26% C 2s"], [22.4, 41.1, 6, "43% C 2s, 29% C 2p"], [23.3, 86.5, 4, "54% In 4d"], [23.5, 117.8, 6, "96% In 4d"], [23.7, 41.0, 2, "48% C 2s, 22% C 2p"], [24.1, 63.1, 4, "33% C 2s, 29% In 4d"], [24.5, 47.4, 6, "52% C 2s, 20% C 2p"], [31.2, 70.4, 12, "57% O 2s"], [84.3, 89.7, 6, "100% In 4p", "DFT's"], [127.4, 60.4, 2, "99% In 4s", "DFT's"], [280.3, 435.5, 30, "99% C 1s", "DFT's"], [522.5, 793.8, 12, "100% O 1s", "DFT's"]], "BEB_cross_section_Å²": {"10 eV": 0.899, "12 eV": 2.68, "15 eV": 7.1, "20 eV": 18.0, "30 eV": 34.3, "50 eV": 48.8, "70 eV": 52.5, "100 eV": 52.0, "200 eV": 42.5, "500 eV": 25.6, "1000 eV": 15.7}, "its_peak": {"eV": 80, "Å²": 52.8}, "BEB_rate_coefficient_for_Maxwellian_electrons_m³_per_s": {"kT = 2 eV": 1.5e-15, "kT = 3 eV": 1.1e-14, "kT = 5 eV": 6.7e-14, "kT = 10 eV": 3.5e-13}, "agreement": "Its first level, at 8.43 eV, is 2% above ωB97M-V's vertical ionisation energy. Its peak is 17% above that on Hartree–Fock's levels, and its rate at kT = 3 eV is 26% above theirs."}, "in_ωB97M-V": {"dipole_moment_D": 0.15, "mean_polarisability_Å³": 36.0}, "atoms_in_ωB97X-D3(BJ)_Å": "In 0.000 0.000 0.000; C 3.077 -3.176 -0.313; C 2.462 -1.799 -0.415; O 1.244 -1.734 -0.057; C 3.251 -0.732 -0.884; C 2.830 0.602 -1.049; C 3.815 1.622 -1.571; O 1.671 1.061 -0.800; H 2.990 -3.527 0.727; H 2.497 -3.869 -0.941; H 4.131 -3.195 -0.621; H 4.283 -0.960 -1.148; H 4.800 1.189 -1.790; H 3.922 2.424 -0.825; H 3.401 2.079 -2.484; C -2.590 3.499 -0.825; C -1.903 2.173 -1.056; O -1.186 1.771 -0.087; C -2.101 1.505 -2.279; C -1.543 0.266 -2.647; C -1.875 -0.314 -4.003; O -0.764 -0.448 -1.941; H -3.213 3.423 0.079; H -1.823 4.265 -0.629; H -3.211 3.810 -1.675; H -2.752 1.989 -3.007; H -0.939 -0.479 -4.557; H -2.543 0.331 -4.589; H -2.346 -1.299 -3.859; C -2.935 -2.213 2.475; C -1.760 -1.320 2.149; O -1.564 -1.132 0.908; C -0.999 -0.782 3.204; C 0.116 0.068 3.074; C 0.809 0.565 4.322; O 0.623 0.481 1.984; H -2.772 -3.195 2.004; H -3.843 -1.783 2.025; H -3.084 -2.344 3.555; H -1.305 -1.043 4.217; H 0.783 1.665 4.326; H 1.868 0.264 4.283; H 0.351 0.183 5.243", "run_times": ["ωB97X-D3(BJ) relaxations of a neutral species, with its vibrations, and its single points in four functionals and with spin–orbit coupling, and its ions at that structure, its Hartree–Fock orbitals and its dipole in small fields, in PySCF (43 atoms): 12,217 s on 32 vCPUs (AMD EPYC).", "ωB97X-D3(BJ) single points of a neutral and its cation, with the neutral's Hartree–Fock orbitals and G0W0 levels, in PySCF (43 atoms): 4,019 s on 60 vCPUs (AMD EPYC)."]}